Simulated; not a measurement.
{"material": "amorphous Al₆₁Hf₃₃Ti₆ oxide", "family": "amorphous high-κ oxides", "design": {"base": "Al", "second": "Ti", "second_percent": 6, "third": "Hf", "third_percent": 33, "fourth": null, "fourth_percent": 0, "nitrogen": 0}, "nominal_atomic_percent": {"Al": 22.63, "Hf": 12.24, "O": 62.89, "Ti": 2.23}, "method": "One cell of this glass, which learned potentials quenched from the melt and DFT then relaxed. One cell's values scatter about the glass's. Springs kept the hot anions from pairing. So fast a quench leaves more disorder than a real glass has, and the composition may really crystallise or unmix. VASP then calculated the cells in r²SCAN+rVV10 at one k-point, without spin. A cell counts as relaxed if no force is over 0.15 eV/Å. A learned potential proposes how the ions follow a strain or a field, and directions in which it slides are pinned. That can leave one cell's modulus a fifth too high. The moduli are Voigt's averages, an upper bound. Neighbours are counted within 1.32 times the cation's usual distance to its three nearest anions, and their means are over the cations. The mean bond length averages each kind of bond's median. The formation energy is from the elements' crystals and molecules, whose runs had their own cutoff and k-meshes, with no correction. The electrons' responses are plain r²SCAN's. The spectrum is of independent electrons on a finer mesh, with the empty bands raised by HSE06's shift. Tauc's line is fitted where α is 30,000 to 200,000 per cm, and no gap is given where it ends well below the cells' lowest transitions. The index is at 633 nm, from ε∞ in a finite field, with that spectrum's dispersion.", "check_against_measurements": {"summary": "Against measurements on dense films and bulk glasses of oxides and oxynitrides, this method's mean error, and its root-mean-square error in a change, were: density 1% low and 5% (45 cases); Young's modulus 18% low and 21% (29 cases); index 1% high and 3% (34 cases); dielectric constant κ 3% low and 37% (76 cases); Tauc gap 13% low and 23% (31 cases, and 1 with no value). Over amorphous materials of all sorts, they were 1% high and 2% for 50 bond lengths, and 1% high and 13% for 53 coordination numbers. No formation energy or thermal conductivity was compared.", "properties": {"density": {"bar": "met", "least_change_taken_as_resolved": "12%"}, "Young's modulus": {"bar": "missed, with an error in a change of 21% (23% among films), against a bar of 11% and 64% for predicting no change", "least_change_taken_as_resolved": "26%"}, "refractive index": {"bar": "missed, with an error in a change of 4.1% among films, against a bar of 3.5% and 19% for predicting no change", "least_change_taken_as_resolved": "7%"}, "dielectric constant κ": {"bar": "missed, with an error in a change of 37% (45% among films), against a bar of 15% and 90% for predicting no change", "least_change_taken_as_resolved": "57%"}, "Tauc gap": {"bar": "missed, with an error in a change of 23%, against a bar of 9% and 39% for predicting no change", "least_change_taken_as_resolved": "26%"}, "mean bond length": {"bar": "missed, with an error in a change of 2.7% among films, against a bar of 2% and 22% for predicting no change", "least_change_taken_as_resolved": "4%"}, "mean coordination number": {"bar": "missed, with an error in a change of 13% (15% among films), against a bar of 10% and 69% for predicting no change", "least_change_taken_as_resolved": "17%"}}}, "atoms_in_the_cell": {"Al": 22, "Hf": 12, "O": 61, "Ti": 2}, "density_g_per_cm3": 5.827, "youngs_modulus_gpa": 146.553, "mean_coordination": 5.278, "mean_bond_length_angstrom": 1.948, "formation_energy_ev_per_atom": -3.39, "bulk_modulus_gpa": 120.592, "shear_modulus_gpa": 56.477, "failures": [], "structure_from_the_learned_potential": {"cubic_cell_side_angstrom": 10.294, "positions_angstrom": {"Al": [[7.583, 0.331, 3.081], [2.681, 10.198, 4.268], [7.557, 5.518, 1.052], [1.203, 9.946, 10.262], [5.447, 9.096, 3.7], [9.684, 4.713, 9.781], [2.497, 7.506, 3.951], [2.21, 9.939, 7.489], [7.601, 8.761, 6.12], [10.162, 9.295, 4.028], [8.398, 6.812, 8.505], [8.823, 1.547, 5.527], [1.933, 2.148, 5.933], [4.997, 1.725, 4.484], [6.01, 6.467, 5.972], [3.431, 8.53, 1.197], [7.779, 7.347, 3.733], [4.316, 4.017, 5.775], [0.706, 1.574, 2.413], [1.284, 7.144, 8.723], [7.066, 2.985, 1.057], [8.753, 0.312, 0.488]], "Hf": [[3.721, 1.653, 1.229], [0.151, 7.026, 1.401], [10.148, 1.881, 8.093], [5.373, 5.373, 8.803], [1.996, 4.278, 3.244], [4.713, 8.645, 8.315], [2.275, 4.303, 8.809], [0.511, 6.636, 5.965], [6.441, 8.355, 0.7], [8.092, 4.361, 6.369], [5.449, 5.092, 3.231], [9.007, 4.371, 3.314]], "O": [[5.952, 1.968, 8.367], [6.196, 6.544, 1.822], [3.453, 2.579, 9.738], [6.128, 9.842, 9.518], [7.206, 5.743, 4.559], [2.032, 2.468, 7.637], [2.362, 7.571, 2.201], [4.928, 6.917, 7.379], [2.523, 8.276, 7.899], [8.32, 0.091, 6.585], [6.529, 4.405, 10.221], [0.973, 5.694, 9.874], [0.142, 0.706, 0.924], [2.308, 0.385, 5.9], [8.584, 1.019, 9.203], [8.803, 3.943, 0.888], [5.513, 2.23, 1.408], [8.821, 5.041, 8.183], [4.622, 5.709, 5.013], [8.17, 3.034, 4.735], [8.618, 6.326, 2.49], [1.204, 8.374, 4.92], [7.097, 4.141, 2.451], [3.744, 0.217, 8.152], [6.159, 9.481, 7.074], [4.396, 2.021, 6.131], [2.779, 10.152, 0.72], [7.216, 8.891, 2.765], [6.703, 6.996, 9.373], [1.072, 8.215, 10.199], [2.617, 3.473, 5.035], [0.386, 3.324, 9.291], [9.008, 0.454, 4.069], [0.518, 5.303, 2.408], [4.387, 7.957, 10.152], [8.325, 8.956, 0.368], [6.17, 0.459, 4.151], [1.182, 0.235, 3.458], [3.737, 8.76, 4.306], [1.623, 5.744, 7.419], [3.727, 1.079, 3.461], [0.202, 1.864, 6.037], [0.14, 2.946, 3.336], [4.898, 9.137, 2.002], [5.332, 3.403, 4.348], [6.235, 4.783, 6.868], [7.593, 7.135, 6.908], [9.68, 5.181, 5.228], [6.308, 8.028, 4.881], [10.055, 8.542, 2.479], [7.863, 1.317, 1.638], [8.906, 6.345, 0.014], [8.927, 8.168, 4.902], [2.104, 2.577, 1.917], [10.032, 7.456, 7.814], [3.683, 4.798, 2.443], [3.66, 5.397, 9.687], [8.411, 2.536, 7.163], [4.012, 4.066, 7.577], [0.918, 0.165, 8.582], [1.932, 5.991, 4.567]], "Ti": [[7.02, 0.53, 8.154], [4.176, 2.052, 8.041]]}}, "structure_relaxed_by_dft": {"cubic_cell_side_angstrom": 10.276, "positions_angstrom": {"Al": [[7.579, 0.335, 3.081], [2.684, 10.175, 4.265], [7.536, 5.492, 1.053], [1.21, 9.924, 10.239], [5.45, 9.089, 3.698], [9.65, 4.693, 9.76], [2.53, 7.469, 3.982], [2.214, 9.921, 7.467], [7.607, 8.728, 6.128], [10.167, 9.279, 4.029], [8.367, 6.796, 8.492], [8.801, 1.544, 5.523], [1.925, 2.161, 5.918], [4.995, 1.742, 4.474], [5.98, 6.467, 5.942], [3.424, 8.509, 1.203], [7.779, 7.335, 3.729], [4.356, 4.033, 5.779], [0.716, 1.57, 2.403], [1.273, 7.131, 8.701], [7.063, 2.972, 1.044], [8.75, 0.306, 0.484]], "Hf": [[3.72, 1.638, 1.238], [0.138, 7.009, 1.393], [10.135, 1.873, 8.066], [5.341, 5.358, 8.779], [1.986, 4.267, 3.243], [4.707, 8.627, 8.304], [2.253, 4.294, 8.814], [0.482, 6.64, 5.95], [6.434, 8.341, 0.7], [8.05, 4.365, 6.342], [5.424, 5.104, 3.202], [8.986, 4.356, 3.299]], "O": [[5.942, 1.98, 8.378], [6.186, 6.535, 1.799], [3.437, 2.571, 9.725], [6.125, 9.846, 9.512], [7.173, 5.734, 4.54], [2.018, 2.469, 7.624], [2.375, 7.557, 2.231], [4.908, 6.897, 7.357], [2.524, 8.258, 7.888], [8.322, 0.081, 6.586], [6.515, 4.4, 10.187], [0.952, 5.686, 9.856], [0.153, 0.699, 0.922], [2.332, 0.406, 5.893], [8.578, 1.014, 9.184], [8.781, 3.919, 0.889], [5.518, 2.212, 1.39], [8.779, 5.019, 8.16], [4.582, 5.749, 4.971], [8.142, 3.023, 4.716], [8.595, 6.311, 2.485], [1.231, 8.376, 4.936], [7.073, 4.139, 2.435], [3.75, 0.215, 8.136], [6.173, 9.441, 7.079], [4.434, 2.046, 6.132], [2.786, 10.129, 0.712], [7.211, 8.876, 2.764], [6.675, 7.01, 9.332], [1.083, 8.194, 10.185], [2.635, 3.473, 5.027], [0.373, 3.311, 9.28], [8.998, 0.438, 4.079], [0.507, 5.288, 2.389], [4.39, 7.949, 10.141], [8.325, 8.927, 0.353], [6.167, 0.47, 4.147], [1.19, 0.235, 3.45], [3.756, 8.744, 4.322], [1.597, 5.738, 7.408], [3.727, 1.08, 3.454], [0.201, 1.861, 6.014], [0.144, 2.936, 3.329], [4.893, 9.124, 2.005], [5.317, 3.419, 4.312], [6.153, 4.741, 6.792], [7.573, 7.073, 6.877], [9.634, 5.178, 5.215], [6.318, 8.024, 4.877], [10.04, 8.52, 2.49], [7.863, 1.309, 1.638], [8.863, 6.316, 0.011], [8.943, 8.131, 4.915], [2.11, 2.574, 1.911], [9.989, 7.458, 7.814], [3.664, 4.786, 2.419], [3.646, 5.394, 9.693], [8.388, 2.533, 7.141], [3.98, 4.071, 7.579], [0.928, 0.165, 8.563], [1.88, 5.972, 4.563]], "Ti": [[7.011, 0.538, 8.149], [4.169, 2.055, 8.035]]}}, "run_times": ["melt and quench on the learned potential PET-MAD-S 1.6 (with VASP's single points, to correct its pressure), 6 runs (97 to 100 atoms): 6,306 to 8,208 s each on 4 vCPUs (AMD EPYC).", "r²SCAN+rVV10 relaxation in VASP, 6 runs (97 to 100 atoms): 224 to 560 s each on 16 vCPUs (AMD EPYC, Intel Xeon).", "r²SCAN response to a field in VASP, 4 runs (97 to 100 atoms): 687 to 1,494 s each on 16 vCPUs (AMD EPYC, Intel Xeon).", "r²SCAN+rVV10 force constants in VASP, 4 runs (97 to 100 atoms): 517 to 817 s each on 16 vCPUs (AMD EPYC, Intel Xeon).", "r²SCAN+rVV10 elastic constants in VASP, 6 runs (97 to 100 atoms): 1,036 to 1,247 s each on 16 vCPUs (AMD EPYC, Intel Xeon).", "HSE06 levels in VASP, 4 runs (97 to 100 atoms): 128 to 271 s each on 16 vCPUs (AMD EPYC, Intel Xeon).", "r²SCAN optical spectrum in VASP, 4 runs (97 to 100 atoms): 459 to 897 s each on 16 vCPUs (AMD EPYC, Intel Xeon)."]}